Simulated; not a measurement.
{"formula": "Ca2Au3Al4Sn", "space_group": "P-4m2", "property": "Mössbauer parameters", "of": {"nucleus": "119Sn"}, "method": {"name": "r²SCAN", "program": "dft", "known_error": "In our tests its isomer shifts missed 27 measured ones by 0.12 mm/s on average, and its splittings were typically a quarter off, and too large for tin(II)."}, "notes": ["The parameters are for atoms at rest. Velocities are for the γ ray of 23.87 keV. The splitting has the sign of eQVzz, for the excited level's tabulated quadrupole moment Q of −132 mb (Stone, IAEA, INDC(NDS)-0833, 2021).", "The isomer shift is against CaSnO₃ or SnO₂, from the density at the nucleus by a straight line that is fitted to the measured shifts of 27 sites. How well it ranks similar crystals hasn't been tested.", "Spin–orbit coupling is left out, which can move the gradients at and beside Au and Sn. In our tests it moved some heavy elements' by next to nothing, and Bi's in Bi₂Se₃ by over half."], "structure": {"cell": {"a": 4.359, "c": 10.977}, "sites": [["Ca", "2g", 0, 0.5, 0.2582], ["Au", "1a", 0, 0, 0], ["Au", "2g", 0, 0.5, 0.6269], ["Al", "1c", 0.5, 0.5, 0.5], ["Al", "1d", 0, 0, 0.5], ["Al", "2g", 0, 0.5, 0.8516], ["Sn", "1b", 0.5, 0.5, 0]], "relaxed_in": "r²SCAN", "starting_structure": "a calculated one from the Alexandria database"}, "values": {"sites": {"Sn": {"isomer_shift_mm_per_s": 1.94, "quadrupole_splitting_mm_per_s": 1.23, "Vzz_1e21_V_per_m2": -14.9, "asymmetry": 0, "Vzz_axis": "along c"}}}, "ground_state": {"method": "r²SCAN", "program": "dft", "energy_above_hull_meV_per_atom": 58, "magnetic_order": "none"}, "notes_on_the_results": {"notes": ["By Löwdin's projections, Sn's valence shell holds 1.27 s and 2.90 p electrons, of which the p orbital along the axis of Vzz holds 1.04 electrons, and the two across it 0.93 each on average. These counts move charge from anions to cations, so they compare only between sites with like neighbours, and to about 0.03 electron. In our tests an imbalance of under 0.2 electron followed the gradient poorly. In a few test crystals an s electron was worth about +3.6 mm/s of shift, and a p electron −0.4."]}, "run_times": {"this_property": ["r²SCAN single point with electric field gradients, 2 runs (10 atoms): 14 s (968 k-points) and 23 s (1,960 k-points) on 16 vCPUs (AMD EPYC).", "r²SCAN single point (10 atoms, 432 k-points): 28 s on 4 vCPUs (AMD EPYC).", "Together these used 12 vCPU-minutes."]}}